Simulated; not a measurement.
{"formula": "Ca8Pt2In", "space_group": "C2/m", "property": "electric field gradients and quadrupole couplings", "method": {"name": "r²SCAN", "program": "dft", "known_error": "These runs use's own PAW data, which differ from the ground state's."}, "notes": ["The gradients are for atoms at rest. Vzz is the tensor's principal value of largest size. A coupling is the size of eQVzz/h, for the isotope's tabulated quadrupole moment Q (Stone, IAEA, INDC(NDS)-0833, 2021). A site's number counts its element's sites in the structure's order.", "Spin–orbit coupling is left out, which can move the gradients at and beside Pt and In. In our tests it moved some heavy elements' by next to nothing, and Bi's in Bi₂Se₃ by over half.", "We haven't compared a gradient at Pt with measurement, so the known error doesn't cover it."], "caution": "Some of these results are doubtful; see the notes after them.", "values": {"sites": {"Ca1": {"Vzz_1e21_V_per_m2": 3.35, "asymmetry": 0.8, "isotope": "43Ca", "quadrupole_coupling_size_MHz": 3.31, "highest_NQR_line_MHz": 0.66}, "Ca2": {"Vzz_1e21_V_per_m2": 2.72, "asymmetry": 0.45, "isotope": "43Ca", "quadrupole_coupling_size_MHz": 2.68, "highest_NQR_line_MHz": 0.563}, "Ca3": {"Vzz_1e21_V_per_m2": 1.85, "asymmetry": 0.86, "isotope": "43Ca", "quadrupole_coupling_size_MHz": 1.82, "highest_NQR_line_MHz": 0.359}, "Pt": {"Vzz_1e21_V_per_m2": -4.63, "asymmetry": 0.78, "Vzz_axis": "at 22° to its shortest bond (to Ca)"}, "In": {"Vzz_1e21_V_per_m2": 1.1, "asymmetry": 0.5, "isotope": "115In", "quadrupole_coupling_size_MHz": 20.6, "highest_NQR_line_MHz": 3.36}}}, "structure": {"cell": {"a": 9.149, "b": 13.43, "c": 5.679, "beta": 103.34}, "sites": [["Ca", "4g", 0, 0.2461, 0], ["Ca", "4i", 0.3779, 0, 0.2014], ["Ca", "8j", 0.1932, 0.1335, 0.5784], ["Pt", "4h", 0, 0.3164, 0.5], ["In", "2a", 0, 0, 0]], "relaxed_in": "r²SCAN", "starting_structure": "a calculated one from the Alexandria database"}, "ground_state": {"method": "r²SCAN", "program": "dft", "energy_above_hull_meV_per_atom": 57, "magnetic_order": "none"}, "notes_on_the_results": {"notes": ["At Pt, a coarser mesh of k-points changes the gradient by 6%.", "By Löwdin's projections in the DFT code, Pt's d orbitals hold 9.19 electrons, and dxy + dx²−y² − (dxz + dyz)/2 − dz² is −0.01, with z along the axis of Vzz. These counts move charge from anions to cations, so they compare only between sites with like neighbours, and to about 0.03 electron. A positive imbalance makes Vzz more positive, but uneven p orbitals, which aren't counted, often outweigh it.", "The gradient at Pt is what is left of large parts that cancel.", "At Ca1, Ca2, Ca3 and In, a coarser mesh of k-points may change the gradient by up to a quarter, or by 0.04 × 10²¹ V/m² where it is small.", "Where the asymmetry is near 1, Vzz's sign and axis say little."]}, "run_times": {"this_property": ["r²SCAN single point with electric field gradients (11 atoms, 588 k-points): 80 s on 4 vCPUs (Intel Xeon).", "r²SCAN single point with electric field gradients on a coarser k-mesh as a check (11 atoms, 288 k-points): 57 s on 4 vCPUs (Intel Xeon).", "r²SCAN single point (11 atoms, 288 k-points): 21 s on 16 vCPUs (AMD EPYC).", "Together these used 15 vCPU-minutes."]}}